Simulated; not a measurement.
{"formula": "Y3CuGe3", "space_group": "C2/m", "property": "orbital make-up of the electronic states", "method": {"name": "r²SCAN, with Löwdin's projections of the states", "program": "our DFT code", "known_error": "In our tests on 61 crystals, our DFT code and VASP agreed within 0.05 eV on a centre and 1 point on a share nine times in ten, but another choice of orbitals often changes a share by 10 to 60% of itself, and typically moves a centre by 0.1 eV, or by 0.3 for an early metal's d and 0.7 for a metal's p."}, "notes": ["Our DFT code projects the states on free atoms' orbitals, made orthogonal by Löwdin's method, and our own script averages over energy, so counts and shares are approximate.", "A shell's centre is the mean energy of the middle 80% of its filled states, over all its element's atoms, and its marks are the means around their 10% and 90% points. Its count includes its share of the bonds, so a formally empty shell has one too.", "Energies are from the Fermi level, and states are counted down to −12 eV, or −17 for Y 4d, Ge 4s and Ge 4p. A shell may have gaps between its marks, so its centre is a mean and needn't be a level. Weight in a distant band can pull a mark far out, and the centre too.", "Densities of states are of both spins, and are converged to about 5%, except beside narrow peaks and in dips. Those at the Fermi level are averaged over about 0.1 eV, so beside a steep edge they take in its tail.", "The rest of the states lies in shells that aren't named, such as most elements' outer s, or in no orbital, as between the atoms. Most metals' empty p shells aren't projected on, so their neighbours' counts and shares take in part of that weight.", "The d shell of Y is wide enough to take in part of the neighbours' states, so its weight in the filled states and at the Fermi level can be too high."], "structure": {"cell": {"a": 10.613, "b": 4.249, "c": 13.874, "beta": 110.41}, "sites": [["Y", "4i", 0.0334, 0, 0.3821], ["Y", "4i", 0.1, 0, 0.9227], ["Y", "4i", 0.2444, 0, 0.226], ["Cu", "4i", 0.2582, 0, 0.6031], ["Ge", "4i", 0.3626, 0, 0.4542], ["Ge", "4i", 0.3759, 0, 0.9233], ["Ge", "4i", 0.4642, 0, 0.7655]], "relaxed_in": "r²SCAN", "starting_structure": "a calculated one from the Alexandria database"}, "values": {"filled_shells": {"Y 4d": {"electrons_per_atom": 2.1, "centre_eV": -2.29, "lower_mark_eV": -7.4, "upper_mark_eV": -0.3}, "Cu 3d": {"electrons_per_atom": 9.7, "centre_eV": -3.61, "lower_mark_eV": -4.3, "upper_mark_eV": -2.6}, "Ge 4s": {"electrons_per_atom": 1.4, "centre_eV": -8.89, "lower_mark_eV": -10.5, "upper_mark_eV": -5.3}, "Ge 4p": {"electrons_per_atom": 3.1, "centre_eV": -2.81, "lower_mark_eV": -5.5, "upper_mark_eV": -1.0}}, "states_at_the_fermi_level_per_eV_per_atom": 0.34, "mean_states_per_eV_per_atom_in_ranges_from_the_fermi_level": {"−1.5 to 0 eV": 0.42, "−0.3 to 0 eV": 0.37, "0 to 0.3 eV": 0.53, "0 to 1.5 eV": 0.42}, "shares_at_the_fermi_level_percent": {"Y 4d": 68, "Ge 4p": 21, "Cu 3d": 3, "Ge 4s": 2, "the rest": 6}, "states_at_the_fermi_level_per_eV_per_atom_of_its_element": {"Y 4d": 0.53, "Cu 3d": 0.078, "Ge 4s": 0.012, "Ge 4p": 0.16}}, "ground_state": {"method": "r²SCAN", "program": "our DFT code", "energy_above_hull_meV_per_atom": 32, "magnetic_order": "none"}, "notes_on_the_results": {"notes": ["Within 1.5 eV of the Fermi level the density of states, per eV and atom and averaged over about 0.1 eV, is highest (0.66) at −0.45 eV. It stays above half of that from −0.78 to −0.08 eV. Within 1.5 eV of the Fermi level it is lowest (0.29) at +1.30 eV."]}, "run_times": {"this_property": ["Our DFT code, r²SCAN single point with density of states (14 atoms, 9×9×9 k-mesh, 17×17×17 k-mesh for the density of states): 4.4 min on 16 vCPUs (AMD EPYC)."]}}